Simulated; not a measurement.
{"formula": "BaInF5", "space_group": "Pmc2_1", "property": "Bader charges", "method": {"name": "r²SCAN, with Bader's analysis of the density", "program": "our DFT code", "known_error": "In our tests on over 100 crystals, our DFT code's and VASP's mean charges of an element differed by 0.01 e in the median, and by about 0.3 e at most, in perchlorates, where our DFT code's match a calculation with all the electrons."}, "notes": ["A Bader charge is not an oxidation state: in a salt it's usually smaller, and in an alloy it also counts how the atoms share the space.", "Our own script averages the atoms' charges, and gives any maximum of the density on a bond between two like atoms of a non-metal or metalloid to those atoms.", "The remaining notes are on the crystal's structure and ground state.", "The gap of a halide in r²SCAN is typically 25 to 35% too narrow, by our tests."], "caution": "The crystal's structure or ground state is in some doubt; see the notes after the results.", "structure": {"cell": {"a": 5.546, "b": 7.741, "c": 9.433}, "sites": [["Ba", "2a", 0, 0.1232, 0], ["Ba", "2b", 0.5, 0.3676, 0.3353], ["In", "2a", 0, 0.4021, 0.6428], ["In", "2b", 0.5, 0.1158, 0.7191], ["F", "2a", 0, 0.4095, 0.3133], ["F", "2b", 0.5, 0.0752, 0.9471], ["F", "4c", 0.2454, 0.2051, 0.5516], ["F", "4c", 0.2477, 0.0778, 0.2345], ["F", "4c", 0.2526, 0.3055, 0.7977], ["F", "4c", 0.261, 0.4353, 0.0682]], "relaxed_in": "r²SCAN", "starting_structure": "a guess, made by putting other elements into another crystal's structure, and relaxing or resizing it with learned potentials"}, "values": {"mean_charges_e": {"Ba": 1.76, "In": 2.19, "F": -0.79}, "mean_basin_volumes_Å3": {"Ba": 23.1, "In": 10.7, "F": 13.5}}, "ground_state": {"method": "r²SCAN", "program": "our DFT code", "energy_above_hull_meV_per_atom": 32, "magnetic_order": "none"}, "notes_on_the_results": {"notes": ["The remaining notes are on the crystal's structure and ground state.", "The crystal's relaxation began in space group P2_1 with 28 atoms in the primitive cell, and ended within 0.03 Å of the higher symmetry of space group Pmc2_1.", "Another structure of this formula, one from the Materials Project in space group P2_1/c, lies 11 meV per atom below the crystal."]}, "run_times": {"this_property": ["Our DFT code, r²SCAN single point with Bader charges (28 atoms, 90 k-points): 19 s on 16 vCPUs (AMD EPYC)."]}}